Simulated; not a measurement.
{"formula": "YScS3", "space_group": "Pnma", "property": "refractive index and optical absorption", "method": {"name": "r²SCAN by independent particles, moved to HSE06's gap, without excitons, local fields, phonons or spin–orbit coupling", "program": "dft", "known_error": "In our tests on 54 crystals with direct gaps over 1.2 eV, it missed the refractive index measured below the gap by 3% on average, while Abbe numbers were about a quarter too high, and absorption near the edge was often only half the measured."}, "notes": ["The onsets share the error of HSE06's gap. In our tests on 150 semiconductors to which it gave 1 to 4 eV, HSE06 missed the measured gap by 0.3 eV on average, and was up to about 1 eV too narrow in ionic ones."], "caution": "Some of these results are doubtful; see the notes after them.", "values": {"refractive_index_at_long_wavelengths": 2.73, "electronic_permittivity": 7.48, "refractive_index_at_589_nm": 3.01, "refractive_index_at_589_nm_by_polarisation": {"along a": 2.97, "along b": 3.05, "along c": 3.01}, "birefringence_at_long_wavelengths": 0.067, "birefringence_at_589_nm": 0.087, "abbe_number": null, "onset_of_direct_absorption_at_1_per_μm_eV": 2.29, "onset_above_band_gap_eV": 1.18, "onset_of_direct_absorption_at_10_per_μm_eV": 3.0, "direct_absorption_at_589_nm_per_μm": 0.68, "efficiency_of_an_ideal_solar_cell_0.5_μm_thick_by_direct_absorption_percent": 11.1}, "structure": {"cell": {"a": 7.918, "b": 3.726, "c": 13.944}, "sites": [["Y", "4c", 0.1337, 0.25, 0.2024], ["Sc", "4c", 0.3067, 0.25, 0.9616], ["S", "4c", 0.0102, 0.25, 0.3909], ["S", "4c", 0.157, 0.25, 0.795], ["S", "4c", 0.3437, 0.25, 0.5552]], "relaxed_in": "r²SCAN", "starting_structure": "a calculated one from the Alexandria database"}, "ground_state": {"method": "r²SCAN", "program": "dft", "energy_above_hull_meV_per_atom": 59, "magnetic_order": "none"}, "notes_on_the_results": {"notes": ["Every transition is moved up by 0.49 eV, which makes the least direct gap 1.12 eV, as in HSE06. That is also its band gap.", "The transition across r²SCAN's least direct gap, at Γ, is forbidden or nearly so: its Kane energy 2|p|²/m is under 0.01 eV. The first transition at that point whose mean Kane energy is 1 eV or more lies 1.52 eV higher.", "Direct absorption that is under 1 per μm, but can still matter in a thick piece, begins at the least direct gap of 1.12 eV.", "Some polarisation reaches 1 per μm at 2.24 eV, and at 2.39 eV all of them do, a spread of 0.15 eV. By axis, it is first reached at 2.24 eV along a, 2.26 eV along b and 2.39 eV along c.", "Up to 8 eV, the mean ε₂, smoothed by 0.1 eV, has peaks of 8.1 at 3.6 eV, 9.3 at 4.3 eV and 9.7 at 5.5 eV.", "Light of 589 nm lies above the direct gap, so the index there is the real part of a complex one, which we haven't tested and which can change fast with the wavelength. The mean index rises by 0.2960 from 656 to 486 nm, for an Abbe number of 6.8, which doesn't count, since the crystal absorbs at or near those wavelengths.", "Sunlight (AM1.5G) offers 43.8 mA/cm² above the band gap of 1.12 eV, of which a film 500 nm thick on a mirror, with no reflection at its front, absorbs 15.1. With only the radiative loss of a perfect absorber with that gap, a film's efficiency would be 11.1%.", "The remaining notes are on the crystal's structure and ground state.", "Another structure of this formula, one from our own calculations in space group Cmcm, lies 50 meV per atom below the crystal.", "At its size, the gap in r²SCAN is typically 20 to 40% too narrow, by our tests, and can be under half the real one."]}, "run_times": {"this_property": ["HSE06 single point with band energies (20 atoms, 42 k-points, bands at 1 k-point): 26 s on 32 vCPUs (AMD EPYC).", "r²SCAN single point with independent-particle optics (20 atoms, 84 k-points, 42-point k-mesh for the optics, 199 bands, k·p interpolation between the k-points): 97 s on 4 vCPUs (AMD EPYC).", "r²SCAN single point with independent-particle optics (20 atoms, 84 k-points, 1 k-point for the optics, 69 empty bands): 38 s on 4 vCPUs (AMD EPYC).", "Together these used 23 vCPU-minutes."]}}